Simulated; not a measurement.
{"formula": "Mg5VO6", "space_group": "C2/m", "property": "relaxed structure and formation energy", "method": {"name": "r²SCAN+U (U = 1 eV on V)", "program": "dft", "known_error": "On oxides and halides with a U in our tests, it missed measured formation enthalpies by 0.03 eV per atom and volumes by 1% on average. Its competing phases and elements may have used any of our builds. Put on one zero, their energies agreed within 0.13 meV per atom in nine of ten, but about one magnetic run in fifty ended in another state."}, "notes": ["A learned potential took the relaxation's first steps, and DFT finished it. No distortion of lower symmetry was looked for, except any that an order of spins or orbitals brings, so the crystal may be unstable against one.", "The hull is built from a list of measured and predicted phases of these elements, in the same method. Most of those were relaxed by a learned potential and then loosely by DFT, which in a few left the potential's cell as it was.", "The energies of the metals with a U, and of O₂, F₂ and Cl₂, each have a shift that is fitted to measured formation enthalpies.", "A label such as Mg1 counts that element's sites, in the structure's order.", "The formation energy is relative to hcp Mg, V's fitted energy and O₂'s fitted energy.", "Our list of phases has no other structure of this formula, so none was compared.", "Its gap is called direct or indirect in the zone of the magnetic cell, which is twice as large as the crystal's primitive cell and folds its bands.", "In our tests on oxides, the gap in r²SCAN with a U missed measured ones by 0.5 eV on average, and was about as often too wide as too narrow.", "r²SCAN+U can choose the wrong magnetic order, or give one to a crystal that really has none."], "caution": "Some of these results are doubtful; see the notes after them.", "structure": {"cell": {"a": 5.18, "b": 8.975, "c": 5.178, "beta": 109.46}, "sites": [["Mg", "2a", 0, 0, 0], ["Mg", "4g", 0, 0.3336, 0], ["Mg", "4h", 0, 0.1669, 0.5], ["V", "2d", 0, 0.5, 0.5], ["O", "4i", 0.2454, 0, 0.755], ["O", "8j", 0.2457, 0.1698, 0.2471]], "relaxed_in": "r²SCAN+U (U = 1 eV on V)", "before_relaxation": {"source": "a calculated one from the Alexandria database", "space_group": "C2/m", "cell": {"a": 5.248, "b": 9.089, "c": 5.247, "beta": 109.5}, "sites": [["Mg", "2a", 0, 0, 0], ["Mg", "4g", 0, 0.3335, 0], ["Mg", "4h", 0, 0.1669, 0.5], ["V", "2d", 0, 0.5, 0.5], ["O", "4i", 0.245, 0, 0.7558], ["O", "8j", 0.2452, 0.1701, 0.247]]}}, "values": {"formation_energy_eV_per_atom": -2.885, "energy_above_hull_meV_per_atom": 10, "band_gap_eV": 2.56, "gap_is_direct": false, "least_direct_gap_eV": 2.65, "density_g_per_cm3": 3.93, "volume_Å3_per_atom": 9.46, "magnetic_order": "antiferromagnetic", "kind_of_order_is_decided_in_this_method": true, "net_moment_μB_per_formula_unit": 0.0, "dimensions_of_bonding": 3, "is_polar": false, "nearest_neighbours_Å": {"Mg–O": 2.07, "V–O": 2.15}, "neighbours": {"Mg1": "6 O (2 at 2.07 and 4 at 2.12 Å) [MgO₆ octahedron]", "Mg2": "6 O (2 at 2.08, 2 at 2.11 and 2 at 2.12 Å) [MgO₆ octahedron]", "Mg3": "6 O (4 at 2.11 and 2 at 2.12 Å) [MgO₆ octahedron]", "V": "6 O at 2.15 Å [VO₆ octahedron]", "O1": "5 Mg (1 at 2.07, 2 at 2.11 and 2 at 2.12 Å) and 1 V at 2.15 Å", "O2": "5 Mg (1 at 2.08, 2 at 2.11 and 2 at 2.12 Å) and 1 V at 2.15 Å"}, "shortest_distances_of_other_pairs_Å": {"Mg–Mg": 2.99, "Mg–V": 2.99}, "lowest_mixture_of_other_formulas": [{"formula": "MgO", "space_group": "Fm-3m", "share_of_atoms": 0.778, "formation_energy_eV_per_atom": -3.047, "structure_is_from": "the Materials Project"}, {"formula": "MgV2O4", "space_group": "I4_1/a", "share_of_atoms": 0.194, "formation_energy_eV_per_atom": -2.7, "structure_is_from": "the Materials Project"}, {"formula": "V", "share_of_atoms": 0.028}], "energy_above_that_mixture_meV_per_atom": 10}, "notes_on_the_results": {"notes": ["Through their 6 O, Mg1 and Mg2 each share edges with 10 Mg and 2 V, and corners with 4 Mg (Mg–O–Mg 178°) and 2 V. Through its 6 O, Mg3 shares edges with 9 Mg and 3 V, and corners with 6 Mg (Mg–O–Mg 178°). Through its 6 O, V shares edges with 12 Mg, and corners with 6 Mg.", "The relaxed crystal is itself among the listed phases, one from Alexandria.", "The lowest calculated mixture of competing phases rests on the fitted energy of V, with which that metal's compounds are usually off by 0.1 eV for each of its atoms, and seldom by over 0.3. Alloys and other metal-rich compounds of V are left out in r²SCAN+U, and one of them might lower the mixture.", "Occupations of the d shells' natural orbitals, out of 1 for each spin, with U = 1 eV on V: V, majority 0.99 × 3, 0.16 × 2 and minority 0.13 × 2, 0.05 × 3."]}, "run_times": {"relaxation_and_ground_state": ["The learned potential PET-OMat, first guess at the structure, which DFT may not use (12 atoms): 10 s on 4 vCPUs (Intel Xeon).", "r²SCAN+U single point, 9 runs: from 8 s (12 atoms, 100 k-points, light settings) to 15 s (12 atoms, 96 k-points, spin-polarised, light settings) on 4 vCPUs, summing to 1.7 min.", "r²SCAN+U single point, 6 runs (spin-polarised): from 5 s (24 atoms, 50 k-points, light settings) to 14 s (12 atoms, 432 k-points) on 16 vCPUs (AMD EPYC), summing to 59 s.", "r²SCAN+U relaxation (12 atoms, 100 k-points, spin-polarised, 5 steps): 6 s on 16 vCPUs (AMD EPYC).", "r²SCAN+U single point with band energies, 2 runs (24 atoms, 216 k-points, spin-polarised): 14 s (bands at 18 k-points) and 23 s (bands at 96 k-points) on 16 vCPUs (AMD EPYC).", "Together these used 35 vCPU-minutes."]}}